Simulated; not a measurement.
{"formula": "Ba2YTaO6", "space_group": "Fm-3m", "property": "point defect", "of": {"defect": "Cr on Ta's site"}, "method": {"name": "r²SCAN supercell at one k-point, searched from several starting structures in PBEsol, corrected for its size, and set against HSE06's band edges", "program": "VASP 6.6.1, with our DFT code for the band edges and the permittivity, and pydefect 0.10.1 for the correction", "known_error": "Twenty-nine levels of Ti to Cu, nearly all in tetrahedral semiconductors, were 0.2 eV from measured ones on average, but both in gaps of over 3.5 eV were 0.8 too high; formation energies were 0.5 eV off for Schottky and Frenkel pairs, nearly all in halides, and a like calculation of neutral oxygen vacancies was 0.8 eV off."}, "notes": ["The band edges are HSE06's, by our DFT code, 5.0 eV apart. Aligned by the mean electrostatic potential, HSE06's valence-band top lies 0.72 eV below r²SCAN's, and its conduction-band bottom 0.28 eV above r²SCAN's, whose gap is 3.96 eV with the supercell's settings. These values leave out spin–orbit coupling, which narrows the ground state's gap by 0.07 eV. Unless it is said below, a deep level stays put while those edges move, so its depth changes by that edge's shift.", "Only the nearest neighbours are listed, so longer bonds may be left out.", "The remaining notes are on the crystal's structure and ground state.", "In a wide-gap oxide of Ti, V, Nb, Ta, Mo or W, the gap in r²SCAN is typically 0 to 15% below the measured edge of absorption, by our tests."], "caution": "Some of these results are doubtful; see the notes after them.", "values": {"stable_charges": null, "transition_levels": null, "formation_energy_with_fermi_level_at_valence_band_top_eV": null, "formation_energy_with_fermi_level_in_mid_gap_eV": null}, "structure": {"cell": {"a": 8.458}, "sites": [["Ba", "8c", 0.25, 0.25, 0.25], ["Y", "4a", 0, 0, 0], ["Ta", "4b", 0.5, 0.5, 0.5], ["O", "24e", 0.2643, 0, 0]], "relaxed_in": "r²SCAN", "starting_structure": "a calculated one from the Materials Project"}, "ground_state": {"method": "r²SCAN", "program": "our DFT code", "energy_above_hull_meV_per_atom": 0, "magnetic_order": "none"}, "notes_on_the_results": {"notes": ["The perfect crystal gains by a distortion that a defect or a carrier set off in another calculation, so it is probably unstable at 0 K, and these numbers are for the undistorted form.", "Charges from +1 to −3 were calculated, in a supercell of 60 atoms whose images lie 10.4 Å apart. There, at one mean-value k-point, away from Γ, VASP relaxed 26 defect structures with PBEsol, and then, with r²SCAN, the best at each charge that the defect held. A relaxation stops, often at its first step in the second functional, once it is predicted to gain under 4 meV more in the first or 8 meV in the second, and that gain is counted. One that runs out of steps may have up to 50 meV left. The size correction (after Kumagai and Oba) uses a static permittivity of 44.", "The defect's levels aren't settled, since at a charge of −3 a run didn't finish or didn't settle.", "The study goes on without counting those runs of the defect, so none of the numbers below is settled. That leaves no calculated state at a charge of −3, though one there may be stable. It may lie far lower, so any formation energy below may be far too high, and any charge beyond those that were calculated is a guess. As the Fermi level rises through the gap, the defect's charge goes from +1 to 0, then −1, then −2. (+1/0) lies 1.39 eV above the valence-band top and 3.57 eV below the conduction-band bottom. (0/−1) lies 1.85 eV above the valence-band top and 3.11 eV below the conduction-band bottom. (−1/−2) lies 2.59 eV above the valence-band top and 2.37 eV below the conduction-band bottom. A missing state could only deepen the donor level.", "At a charge of +1, it has 6 O at 1.86 Å, where Ta had 6 O at 1.99 Å. At a charge of 0, with one unpaired electron and 85% of the atoms' spin on one Cr, it has 6 O at 1.85 to 1.94 Å, where Ta had 6 O at 1.99 Å. At a charge of −1, with two unpaired electrons and 93% of the atoms' spin on one Cr, it has 6 O at 1.93 to 2.01 Å, where Ta had 6 O at 1.99 Å. At a charge of −2, with three unpaired electrons and 98% of the atoms' spin on one Cr, it has 6 O at 2.02 Å, where Ta had 6 O at 1.99 Å.", "Formation energy, not settled: 0.43 eV with the Fermi level in mid-gap (−0.33 eV at the valence-band top and −4.42 eV at the conduction-band bottom), under the conditions of growth that favour the defect most, with chemical potentials, counted from the elements at 0 K, of −3.60 eV for Cr and −8.09 eV for Ta, in equilibrium with solid Ba₃Cr₂O₈ from the Materials Project and solid BaY₂O₄ from the Materials Project. Where the energy is below zero, the defect would form until it had moved the Fermi level.", "At a charge of −2 the defect can capture a hole from the valence-band top, which frees 2.59 eV. Its luminescence isn't settled, since its levels aren't, so these numbers are only for information. The atoms then move, by 1.9 amu^½ Å in mass-weighted distance, and give 0.90 eV to phonons, so the emission peaks at 1.70 eV. Of that relaxation, 0.43 eV is the correction for the cell's size, mostly for the ions' polarisation beyond it. The motion and its forces are only those within the cell. By the forces that set off that motion, the phonons' mean energy is 72 meV, and so the Huang–Rhys factor is 12. That makes the band 0.60 eV wide at half its height in the cold, and 0.63 eV at 300 K. The two states' parabolas cross 0.80 eV up, which is the classical barrier to capture without light. Any error in HSE06's gap passes into these energies.", "At a charge of −1 at least one starting structure didn't settle, or rearranged the whole cell, and is left out. Where Cr has a partly filled d or f shell, its levels are less sure, since r²SCAN misplaces such a shell.", "Another form of this crystal is 1 meV per atom lower, so this one may be unstable to a distortion that this supercell can't hold."]}, "run_times": {"this_property": ["Our DFT code, HSE06 single point (10 atoms, 4×4×4 k-mesh): 15 s on 16 vCPUs (AMD EPYC).", "Our DFT code, r²SCAN single point with band energies (10 atoms, 5×5×5 k-mesh, bands at 4 k-points): 6 s on 4 vCPUs (AMD EPYC).", "Our DFT code, r²SCAN DFPT Γ-point phonons, permittivity and Born charges with their ground state (10 atoms, 4×4×4 k-mesh, further k-points of its own for the field's response): 40 s on 4 vCPUs (Intel Xeon).", "pydefect, finite-size charge corrections, 25 runs: 2 to 4 s each on 4 vCPUs, summing to 60 s.", "Its runs, timed or not, include those on the perfect crystal, and any on an element, but not those behind its hull of competing phases."]}}